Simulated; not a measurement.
{"material": "amorphous Co₄₉Fe₂₃Ta₁₅Nb₁₃", "nominal_atomic_percent": {"Co": 49.0, "Fe": 23.0, "Nb": 13.0, "Ta": 15.0}, "how_its_cells_were_made": "The learned potential PET-OMat-S 1.0 cooled 4 melts of about 100 atoms (starting temperature 1900 to 2200 K) at 15 to 47 K/ps, with its pressure corrected to DFT's, to 45% of their starting temperature, and then to 300 K in a few ps. VASP, in r²SCAN at one k-point, with collinear spin from a ferromagnetic start, then relaxed each glass's atoms and volume at 0 K. So fast a quench leaves more disorder than a real glass has, and the composition may really crystallise or unmix.", "cell": "Number 4 of 4. One cell's values scatter about the glass's.", "atoms_in_the_cell": {"Co": 50, "Fe": 23, "Nb": 13, "Ta": 15}, "structure": {"method": "A learned potential's quench, relaxed in r²SCAN by VASP.", "cubic_cell_side_angstrom": 10.952, "positions_angstrom": {"Co": [[1.07, 4.1, 6.06], [5.71, 6.78, 5.85], [7.55, 10.68, 7.76], [4.53, 5.82, 3.99], [10.16, 1.7, 2.09], [5.47, 4.17, 5.61], [8.53, 1.71, 6.77], [6.36, 8.62, 8.79], [0.31, 9.03, 7.85], [5.66, 0.03, 9.17], [7.02, 3.77, 9.51], [3.7, 0.46, 10.64], [4.25, 7.31, 10.48], [9.17, 1.48, 4.33], [6.84, 2.84, 0.84], [5.06, 9.5, 0.13], [5.59, 9.98, 4.15], [2.08, 7.75, 9.05], [10.6, 8.9, 3.52], [9.86, 7.65, 6.36], [7.34, 8.77, 5.92], [4.43, 8.47, 2.25], [0.43, 7.61, 1.81], [0.27, 5.23, 2.11], [7.17, 0.34, 5.4], [6.6, 9.8, 1.94], [8.55, 0.41, 1.03], [10.13, 0.54, 8.14], [3.3, 3.69, 4.56], [3.83, 9.44, 9.11], [7.74, 4.08, 7.15], [2.64, 9.16, 7.13], [0.96, 3.17, 1.14], [3.53, 5.48, 6.28], [7.25, 2.8, 4.99], [2.07, 5.75, 4.45], [8.71, 5.24, 9.4], [0.13, 8.38, 10.56], [10.85, 10.19, 1.4], [2.49, 7.04, 2.6], [8.78, 7.78, 4.27], [10.69, 1.65, 10.4], [6.05, 0.64, 0.52], [8.94, 8.92, 8.26], [9.98, 5.37, 6.89], [3.01, 10.6, 5.07], [3.56, 5.3, 9.01], [7.39, 5.44, 0.7], [1.25, 2.21, 8.06], [2.62, 1.54, 3.34]], "Fe": [[6.18, 6.26, 9.65], [6.45, 7.65, 0.67], [0.23, 4.28, 10.2], [8.91, 3.66, 3.07], [1.17, 10.91, 6.68], [9.75, 10.22, 10.14], [10.79, 1.82, 6.13], [5.12, 2.27, 9.76], [5.56, 4.73, 7.88], [8.75, 6.06, 2.48], [8.32, 10.08, 3.58], [8.38, 7.56, 10.08], [9.52, 3.64, 5.45], [1.5, 4.8, 8.23], [4.71, 6.29, 1.68], [7.4, 9.82, 10.47], [3.5, 3.35, 7.25], [2.03, 9.45, 3.03], [9.97, 6.2, 0.4], [1.52, 6.76, 6.72], [2.19, 1.92, 5.66], [1.04, 8.72, 5.34], [4.14, 10.74, 2.4]], "Nb": [[7.68, 6.74, 7.53], [7.97, 1.43, 9.65], [2.89, 4.46, 2.23], [4.38, 7.31, 7.79], [3.49, 0.81, 7.85], [4.74, 1.58, 4.79], [0.46, 0.27, 4.0], [1.34, 10.76, 9.46], [10.66, 6.06, 4.4], [6.05, 4.16, 2.9], [8.88, 8.55, 1.47], [6.51, 7.66, 3.5], [5.24, 9.96, 6.67]], "Ta": [[2.53, 2.9, 10.11], [6.95, 1.32, 2.92], [1.96, 6.02, 10.94], [2.49, 9.02, 0.51], [10.66, 6.69, 8.83], [9.56, 10.2, 5.98], [3.65, 8.07, 4.84], [4.89, 4.5, 0.03], [4.38, 2.2, 1.57], [7.73, 5.44, 4.98], [9.92, 3.27, 8.3], [9.16, 3.53, 0.47], [0.59, 3.18, 3.72], [6.07, 2.02, 7.31], [1.71, 0.85, 1.22]]}}, "density": {"method": "The volume that VASP's r²SCAN gave after the learned potential's quench.", "known_error": "Against 31 measured amorphous metals it was 3% high on average, and its root-mean-square error in a change was 9%.", "g_per_cm3": 10.3}}